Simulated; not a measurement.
{"formula": "C6H6I2N2O", "space_group": "P-1", "property": "Bader charges", "method": {"name": "r²SCAN+rVV10, with Bader's analysis of the density", "program": "our DFT code", "known_error": "In our tests on over 100 crystals, our DFT code's and VASP's mean charges of an element differed by 0.01 e in the median, and by about 0.3 e at most, in perchlorates, where our DFT code's match a calculation with all the electrons."}, "notes": ["Sites are numbered by element in the order of the structure's list, and are given only where an element's atoms differ by 0.05 e or more.", "A Bader charge is not an oxidation state: in a salt it's usually smaller, and in an alloy it also counts how the atoms share the space.", "Our own script averages the atoms' charges, and gives any maximum of the density on a bond between two like atoms of a non-metal or metalloid to those atoms.", "The values leave out spin–orbit coupling.", "The remaining notes are on the crystal's structure and ground state.", "In a crystal of molecules, the gap in r²SCAN+rVV10 was typically 35 to 45% narrower than by G₀W₀ in our tests.", "With spin–orbit coupling a gap in r²SCAN+rVV10 is usually too narrow, so it needn't be nearer the real one than the gap without."], "values": {"mean_charges_e": {"C": 0.44, "H": 0.23, "O": -1.24, "N": -1.32, "I": -0.06}, "charges_of_unlike_sites_e": {"C1": -0.02, "C2": 0.53, "C3": 0.53, "C4": -0.02, "C5": 0.02, "C6": 1.57, "H1": 0.09, "H2": 0.12, "H3": 0.11, "H4": 0.44, "H5": 0.12, "H6": 0.52, "I1": 0.17, "I2": -0.29}, "mean_basin_volumes_Å3": {"C": 9.2, "H": 4.9, "O": 17.6, "N": 14.8, "I": 44.3}}, "structure": {"cell": {"a": 7.573, "b": 7.596, "c": 8.148, "alpha": 80.56, "beta": 72.32, "gamma": 86.56}, "sites": [["C", "2i", 0.0522, 0.2435, 0.4], ["C", "2i", 0.0556, 0.7145, 0.4402], ["C", "2i", 0.1381, 0.1214, 0.7017], ["C", "2i", 0.2077, 0.1339, 0.3931], ["C", "2i", 0.2482, 0.0697, 0.548], ["C", "2i", 0.3318, 0.0763, 0.2281], ["H", "2i", 0.0085, 0.294, 0.286], ["H", "2i", 0.1813, 0.6345, 0.4273], ["H", "2i", 0.1673, 0.0782, 0.8244], ["H", "2i", 0.2443, 0.2806, 0.0721], ["H", "2i", 0.3636, 0.9793, 0.549], ["H", "2i", 0.4055, 0.133, 0.9632], ["O", "2i", 0.441, 0.9499, 0.2371], ["N", "2i", 0.0108, 0.7737, 0.2945], ["N", "2i", 0.3149, 0.1639, 0.0771], ["I", "2i", 0.187, 0.6781, 0.0287], ["I", "2i", 0.3907, 0.549, 0.7163]], "relaxed_in": "r²SCAN+rVV10", "starting_structure": "a measured one from the Crystallography Open Database"}, "ground_state": {"method": "r²SCAN+rVV10", "program": "our DFT code", "energy_above_hull_meV_per_atom": 215, "magnetic_order": "none"}, "run_times": {"this_property": ["Our DFT code, r²SCAN+rVV10 single point with Bader charges (34 atoms, 96 k-points): 21 s on 16 vCPUs (AMD EPYC)."]}}